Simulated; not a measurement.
{"formula": "BaScTe2F", "space_group": "P4/mmm", "property": "effective masses", "method": {"name": "r²SCAN+rVV10 without spin–orbit coupling or phonons, as the bare bands' conductivity masses, averaged over each edge's carriers at 300 K", "program": "The DFT code and BoltzTraP2 26.3.1"}, "notes": ["A carrier's mass is the harmonic mean over directions.", "The distance to the next band is the least at one k-point, among the states within 0.1 eV of the edge.", "Spin–orbit coupling on its heavy atoms can change the masses markedly."], "caution": "Some of these results are doubtful; see the notes after them.", "values": {"electron_mass_mₑ": 0.3, "electron_masses_by_direction_mₑ": {"in the ab plane": 0.21, "along c": 2.7}, "electron_density_of_states_mass_mₑ": 0.45, "effective_density_of_conduction_states_at_300_K_per_cm3": 7.7e+18, "conduction_bottom_at": "Γ", "distance_to_the_next_conduction_band_eV": 0.64, "hole_mass_mₑ": 0.34, "hole_masses_by_direction_mₑ": {"in the ab plane": 0.52, "along c": 0.2}, "hole_density_of_states_mass_mₑ": 0.36, "effective_density_of_valence_states_at_300_K_per_cm3": 5.4e+18, "valence_top_at": "Γ", "distance_to_the_next_valence_band_eV": 0.47}, "structure": {"cell": {"a": 5.786, "c": 4.179}, "sites": [["Ba", "1a", 0, 0, 0], ["Sc", "1d", 0.5, 0.5, 0.5], ["Te", "2e", 0, 0.5, 0.5], ["F", "1c", 0.5, 0.5, 0]], "relaxed_in": "r²SCAN+rVV10", "starting_structure": "a calculated one from the Alexandria database"}, "ground_state": {"method": "r²SCAN+rVV10", "program": "dft", "energy_above_hull_meV_per_atom": 55, "magnetic_order": "none"}, "notes_on_the_results": {"notes": ["The gap of these bands, 0.46 eV, is well under HSE06's with spin–orbit coupling, 0.86, so a light band's mass is probably too light.", "The remaining notes are on the crystal's structure and ground state.", "In r²SCAN+rVV10, a gap as narrow as this crystal's is often half the real one, or less."], "on_the_method": {"known_error": "These bands' gap is far from HSE06's, which our tests don't cover, and a light band's mass can then be off by a factor of two or more."}}, "run_times": {"this_property": ["r²SCAN+rVV10 single point with band energies, 4 runs (5 atoms, 160 k-points): from 8 s (bands at 48 k-points) to 11 s (bands at 136 k-points) on 4 vCPUs (AMD EPYC), summing to 38 s.", "r²SCAN+rVV10 single point with band energies, 2 runs (5 atoms, 160 k-points, bands at 320 k-points): 7 to 10 s each on 16 vCPUs (AMD EPYC).", "BoltzTraP2, band interpolation and Boltzmann transport (5 atoms, 2 bands, 400 irreducible k-points): 18 s on 4 vCPUs (AMD EPYC).", "Together these used 8.3 vCPU-minutes."]}}